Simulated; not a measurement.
{"formula": "NH4PbCl3", "space_group": "R3", "property": "orbital make-up of the electronic states", "method": {"name": "r²SCAN, with Löwdin's projections of the states", "program": "our DFT code", "known_error": "In our tests on 61 crystals, our DFT code and VASP agreed within 0.05 eV on a centre and 1 point on a share nine times in ten, but another choice of orbitals often changes a share by 10 to 60% of itself, and typically moves a centre by 0.1 eV, or by 0.3 for an early metal's d and 0.7 for a metal's p."}, "notes": ["Our DFT code projects the states on free atoms' orbitals, made orthogonal by Löwdin's method, and our own script averages over energy, so counts and shares are approximate.", "A shell's centre is the mean energy of the middle 80% of its filled states, over all its element's atoms, and its marks are the means around their 10% and 90% points. Its count includes its share of the bonds, so a formally empty shell has one too.", "What a shell has below the lowest energy that is counted, as in the 2s bands of N, O and F, is left out, so its count can be short.", "Energies are from the valence-band top, and states are counted down to −12 eV, or −17 for Pb 6s. A shell may have gaps between its marks, so its centre is a mean and needn't be a level. Weight in a distant band can pull a mark far out, and the centre too.", "The shares of the highest filled and the lowest empty state are means over any states that are degenerate with them. Those within 0.3 eV can differ, since a flatter band nearby can outweigh that state.", "The rest of the states lies in shells that aren't named, such as most elements' outer s, or in no orbital, as between the atoms.", "These states are calculated without spin–orbit coupling, which would split Pb 6p.", "The remaining notes are on the crystal's structure and ground state.", "Without spin–orbit coupling, the gap in r²SCAN of a halide of Tl or Pb is typically about 10% too narrow.", "With spin–orbit coupling a gap in r²SCAN is usually too narrow, so it needn't be nearer the real one than the gap without."], "values": {"filled_shells": {"N 2p": {"electrons_per_atom": 4.2, "centre_eV": -8.57, "lower_mark_eV": -8.6, "upper_mark_eV": -8.0}, "H 1s": {"electrons_per_atom": 0.4, "centre_eV": -8.57, "lower_mark_eV": -8.6, "upper_mark_eV": -7.6}, "Pb 6s": {"electrons_per_atom": 2.0, "centre_eV": -6.46, "lower_mark_eV": -8.6, "upper_mark_eV": -1.0}, "Pb 6p": {"electrons_per_atom": 1.0, "centre_eV": -3.09, "lower_mark_eV": -3.6, "upper_mark_eV": -1.9}, "Cl 3p": {"electrons_per_atom": 5.6, "centre_eV": -2.15, "lower_mark_eV": -3.4, "upper_mark_eV": -1.3}}, "shares_within_0.3_eV_of_the_valence_band_top_percent": {"Cl 3p": 69, "Pb 6s": 28, "Pb 6p": 2, "the rest": 1}, "shares_within_0.3_eV_of_the_conduction_band_bottom_percent": {"Pb 6p": 83, "Cl 3p": 5, "the rest": 12}, "shares_of_the_highest_filled_state_percent": {"Cl 3p": 69, "Pb 6s": 30, "the rest": 1}, "shares_of_the_lowest_empty_state_percent": {"Pb 6p": 86, "Cl 3p": 2, "the rest": 12}}, "structure": {"cell": {"a": 7.532, "c": 10.759}, "sites": [["N", "3a", 0, 0, 0], ["H", "3a", 0, 0, 0.0951], ["H", "9b", 0.1307, 0.0019, 0.9692], ["Pb", "3a", 0, 0, 0.4353], ["Cl", "9b", 0.0125, 0.4269, 0.9192]], "relaxed_in": "r²SCAN", "starting_structure": "a calculated one from the Open Quantum Materials Database"}, "ground_state": {"method": "r²SCAN", "program": "our DFT code", "energy_above_hull_meV_per_atom": 24, "magnetic_order": "none"}, "run_times": {"this_property": ["Our DFT code, r²SCAN single point with density of states (9 atoms, 5×5×5 k-mesh, 10×10×10 k-mesh for the density of states): 25 s on 16 vCPUs (Intel Xeon)."]}}